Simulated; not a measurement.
{"formula": "YbPdIn", "space_group": "P-62m", "property": "orbital make-up of the electronic states", "method": {"name": "r²SCAN, with Löwdin's projections of the states", "program": "our DFT code", "known_error": "In our tests on 61 crystals, our DFT code and VASP agreed within 0.05 eV on a centre and 1 point on a share nine times in ten, but another choice of orbitals often changes a share by 10 to 60% of itself, and typically moves a centre by 0.1 eV, or by 0.3 for an early metal's d and 0.7 for a metal's p."}, "notes": ["Our DFT code projects the states on free atoms' orbitals, made orthogonal by Löwdin's method, and our own script averages over energy, so counts and shares are approximate.", "A shell's centre is the mean energy of the middle 80% of its filled states, over all its element's atoms, and its marks are the means around their 10% and 90% points. Its count includes its share of the bonds, so a formally empty shell has one too.", "Energies are from the Fermi level, and states are counted down to −12 eV, or −17 for Yb 5d, In 5s and In 5p. A shell may have gaps between its marks, so its centre is a mean and needn't be a level. Weight in a distant band can pull a mark far out, and the centre too.", "Densities of states are of both spins, and are converged to about 5%, except beside narrow peaks and in dips. Those at the Fermi level are averaged over about 0.1 eV, so beside a steep edge they take in its tail.", "The rest of the states lies in shells that aren't named, such as most elements' outer s, or in no orbital, as between the atoms. Most metals' empty p shells aren't projected on, so their neighbours' counts and shares take in part of that weight.", "The d shell of Yb is wide enough to take in part of the neighbours' states, so its weight in the filled states and at the Fermi level can be too high.", "These states are calculated without spin–orbit coupling, which would split In 5p and Yb 4f.", "The remaining notes are on the crystal's structure and ground state.", "r²SCAN binds trivalent Yb too weakly, by about 0.6 eV for each Yb atom beyond its usual error, and divalent YbCl₂ by 0.4, in our tests against measurement. It also puts Yb's filled 4f levels too high, which narrows the gap of a compound of divalent Yb or closes it."], "caution": "The crystal's structure or ground state is in some doubt; see the notes after the results.", "structure": {"cell": {"a": 7.586, "c": 3.938}, "sites": [["Yb", "3f", 0.4067, 0, 0], ["Pd", "1a", 0, 0, 0], ["Pd", "2d", "1/3", "2/3", 0.5], ["In", "3g", 0.7417, 0, 0.5]], "relaxed_in": "r²SCAN", "starting_structure": "a calculated one from the Materials Project"}, "values": {"filled_shells": {"Yb 5d": {"electrons_per_atom": 1.8, "centre_eV": -2.98, "lower_mark_eV": -6.5, "upper_mark_eV": -0.4}, "Yb 4f": {"electrons_per_atom": 13.7, "centre_eV": -0.34, "lower_mark_eV": -0.4, "upper_mark_eV": -0.3}, "Pd 4d": {"electrons_per_atom": 9.3, "centre_eV": -3.25, "lower_mark_eV": -4.1, "upper_mark_eV": -2.3}, "In 5s": {"electrons_per_atom": 1.0, "centre_eV": -5.78, "lower_mark_eV": -7.8, "upper_mark_eV": -1.6}, "In 5p": {"electrons_per_atom": 2.0, "centre_eV": -2.5, "lower_mark_eV": -5.3, "upper_mark_eV": -0.4}}, "states_at_the_fermi_level_per_eV_per_atom": 0.94, "mean_states_per_eV_per_atom_in_ranges_from_the_fermi_level": {"−1.5 to 0 eV": 3.44, "−0.3 to 0 eV": 4.09, "0 to 0.3 eV": 0.65, "0 to 1.5 eV": 0.51}, "shares_at_the_fermi_level_percent": {"Yb 4f": 42, "In 5p": 26, "Yb 5d": 19, "Pd 4d": 8, "In 5s": 1, "the rest": 5}, "states_at_the_fermi_level_per_eV_per_atom_of_its_element": {"Yb 5d": 0.52, "Yb 4f": 1.17, "Pd 4d": 0.22, "In 5s": 0.042, "In 5p": 0.72}}, "ground_state": {"method": "r²SCAN", "program": "our DFT code", "energy_above_hull_meV_per_atom": 0, "magnetic_order": "none"}, "notes_on_the_results": {"notes": ["Within 1.5 eV of the Fermi level the density of states, per eV and atom and averaged over about 0.1 eV, is highest (20.48) at −0.35 eV. It stays above half of that from −0.42 to −0.23 eV. Within 1.5 eV of the Fermi level it is lowest (0.29) at +1.25 eV.", "The remaining notes are on the crystal's structure and ground state.", "Spin–orbit coupling takes the ground state's density of states at the Fermi level from 0.94 to 1.79 per eV per atom. So large a change may come from a sharp peak, and is then unreliable."]}, "run_times": {"this_property": ["Our DFT code, r²SCAN single point with density of states (9 atoms, 324 k-points, 1,700-point k-mesh for the density of states): 39 s on 16 vCPUs (AMD EPYC)."]}}